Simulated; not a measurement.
{"formula": "Sr2PtIrO6", "space_group": "C2/m", "property": "surface energy and band edges", "of": {"face": "(1 0 0)", "termination": "Sr, with O at 0.60 Å beneath it as cut"}, "method": {"name": "r²SCAN on a slab, with HSE06 for the band edges that are marked so", "program": "dft", "known_error": "Magnets with a gap are untested, and on ten faces of other crystals ionisation energies were on average 0.8 eV too low in r²SCAN and 0.4 eV off in HSE06, and up to 1.7 and 1.1 too low."}, "notes": ["The slab was started in the crystal's magnetic order, and no other was tried at the face.", "The moments are sizes, for each element's outermost atoms, however deep those lie. Each is within a sphere whose radius is about 0.4 of its atom's shortest bond, so a change in that bond at the face changes the value by that alone.", "The cut breaks 30.0 Sr–O (2.46 to 2.92 Å) bonds per nm², for the two new faces together.", "The slab's atoms weren't shaken in DFT, so any distortion that orders the orbitals at the face may have been missed. In our tests with a U on six faces whose ions have a choice of orbitals, shaking lowered two surface energies, by 12 and 23%.", "The slab is bare and stoichiometric. A learned potential (PET-OMat) chose its cut and starting positions, from which r²SCAN relaxed it, with its middle held. A reconstruction may have been missed.", "The remaining notes are on the crystal's structure and ground state.", "The ground state's two gaps alone don't show whether spin–orbit coupling has inverted the bands.", "With spin–orbit coupling a gap in r²SCAN is usually too narrow, unless the bands are inverted, so it needn't be nearer the real one than the gap without.", "The magnetic orders were compared without spin–orbit coupling, which is strong on Ir, and can change which is lowest.", "r²SCAN can choose the wrong magnetic order, or give one to a crystal that really has none."], "caution": "Some of these results are doubtful; see the notes after them.", "values": {"surface_energy_J_per_m2": 1.3, "ionisation_energy_eV": 1.89, "electron_affinity_eV": 1.58, "ionisation_energy_hse06_eV": 2.47, "electron_affinity_hse06_eV": 1.31, "gap_at_face_eV": 0.31, "tensile_surface_stress_averaged_over_directions_N_per_m": -0.2, "outer_atoms_move_out_from_slab_middle_A": {"Sr": -0.45}, "moment_within_spheres_of_topmost_atoms_μB": {"O": 0.42, "Ir": 0.95}, "their_moment_within_spheres_in_the_crystal_μB": {"O": 0.31, "Ir": 0.97}}, "structure": {"cell": {"a": 10.709, "b": 5.384, "c": 4.956, "beta": 108.01}, "sites": [["Sr", "4i", 0.2282, 0, 0.713], ["Pt", "2a", 0, 0, 0], ["Ir", "2d", 0, 0.5, 0.5], ["O", "4i", 0.3302, 0, 0.2305], ["O", "8j", 0.0747, 0.2473, 0.3046]], "relaxed_in": "r²SCAN", "starting_structure": "a calculated one from the Alexandria database", "slab": {"atoms": 60, "thickness_A": 15.3, "surface_cell": {"a": 5.38, "b": 9.91, "gamma": 90.0}}}, "ground_state": {"method": "r²SCAN", "program": "dft", "energy_above_hull_meV_per_atom": 35, "magnetic_order": "antiferromagnetic"}, "notes_on_the_results": {"notes": ["The values leave out spin–orbit coupling, which takes the crystal's gap from 0.31 to 0.16 eV, and can move both band edges. If it inverts the bands, the real face may have states that cross the gap.", "Another cut of this face gives 1.41 J/m².", "The remaining notes are on the crystal's structure and ground state.", "Without a U, the gap in r²SCAN of a compound with moments on an open d shell can be several times too narrow."]}, "run_times": {"this_property": ["The learned potential PET-OMat, first guess at the structure, which DFT may not use (20 atoms): 12 s on 4 vCPUs (AMD EPYC).", "The learned potential PET-OMat, screening and relaxations of candidate slabs, 4 runs: from 99 s (at most 96 atoms, 1 face) to 11 min (at most 200 atoms, 2 faces) on 16 vCPUs, summing to 22 min.", "r²SCAN relaxation in a fixed cell, 10 runs (spin-polarised, cell with vacuum): from 42 s (40 atoms, 15 k-points, 5 steps) to 13 min (100 atoms, 12 k-points, 10 steps) on 16 vCPUs, summing to 41 min.", "r²SCAN single point, 19 runs (spin-polarised): from 19 s (20 atoms, 126 k-points) to 6.4 min (100 atoms, 20 k-points, cell with vacuum) on 16 vCPUs, summing to 37 min.", "r²SCAN single point with band energies, 6 runs (spin-polarised): from 10 s (20 atoms, 81 k-points, bands at 1 k-point) to 19 min (100 atoms, 20 k-points, bands at 20 k-points, cell with vacuum) on 16 vCPUs, summing to 49 min.", "r²SCAN single point with band energies (20 atoms, 30 k-points, bands at 1 k-point, spin-polarised): 31 s on 4 vCPUs (Intel Xeon).", "HSE06 single point with band energies (20 atoms, 30 k-points, bands at 5 k-points, spin-polarised): 39 s on 16 vCPUs (AMD EPYC).", "HSE06 single point, 5 runs (6 k-points, spin-polarised, cell with vacuum): from 5.2 min (40 atoms) to 13 min (60 atoms) on 16 vCPUs, summing to 46 min.", "Together these used 52 vCPU-hours.", "These runs were for 5 cuts of its faces together."]}}